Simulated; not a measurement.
{"formula": "SrLa5F17", "space_group": "Cm", "property": "effective masses", "method": {"name": "r²SCAN without spin–orbit coupling or phonons, as the bare bands' conductivity masses, averaged over each edge's carriers at 300 K", "program": "The DFT code and BoltzTraP2 26.3.1"}, "notes": ["A carrier's mass is the harmonic mean over directions.", "The distance to the next band is the least at one k-point, among the states within 0.1 eV of the edge.", "A density-of-states mass gives the effective density of states at 300 K, and can lie under the conductivity mass where a band isn't parabolic.", "Values are capped at 50 mₑ. A heavier mass is only rough, and the interpolation's noise can make it far too light.", "Coordinates of k are in the reciprocal axes of the conventional cell.", "The remaining notes are on the crystal's structure and ground state.", "The gap of a halide in r²SCAN is typically 25 to 35% too narrow, by our tests."], "caution": "Some of these results are doubtful; see the notes after them.", "values": {"electron_mass_mₑ": "over 50", "electron_masses_by_direction_mₑ": {"at 2° from c": "over 50", "along b": "over 50", "at 2° from the normal to the bc plane": "over 50"}, "electron_density_of_states_mass_mₑ": 36, "effective_density_of_conduction_states_at_300_K_per_cm3": 5.5e+21, "conduction_bottom_at": "zone-boundary point k = (0, 1, 0)", "distance_to_the_next_conduction_band_eV": 0.01, "hole_mass_mₑ": 4.2, "hole_masses_by_direction_mₑ": {"at 2° from c": 1.7, "along b": 14, "at 2° from the normal to the bc plane": 17}, "hole_density_of_states_mass_mₑ": 5.7, "effective_density_of_valence_states_at_300_K_per_cm3": 3.4e+20, "valence_top_at": "Γ", "distance_to_the_next_valence_band_eV": 0.0}, "structure": {"cell": {"a": 7.11, "b": 12.585, "c": 7.345, "beta": 90.36}, "sites": [["Sr", "2a", -0.0013, 0, -0.0011], ["La", "2a", 0.3422, 0, 0.4693], ["La", "4b", 0.006, 0.3367, 0.9632], ["La", "4b", 0.3191, 0.3262, 0.4651], ["F", "2a", 0.0234, 0, 0.3502], ["F", "2a", 0.2686, 0, 0.783], ["F", "2a", 0.3804, 0, 0.1366], ["F", "2a", 0.6597, 0, 0.8869], ["F", "2a", 0.6791, 0, 0.4496], ["F", "4b", 0.0099, 0.3497, 0.6342], ["F", "4b", 0.1547, 0.163, 0.5162], ["F", "4b", 0.1725, 0.1732, 0.0171], ["F", "4b", 0.2997, 0.3619, 0.147], ["F", "4b", 0.3541, 0.3225, 0.7928], ["F", "4b", 0.4763, 0.1832, 0.3004]], "relaxed_in": "r²SCAN", "starting_structure": "a calculated one from the Alexandria database"}, "ground_state": {"method": "r²SCAN", "program": "dft", "energy_above_hull_meV_per_atom": 28, "magnetic_order": "none"}, "notes_on_the_results": {"notes": ["The conduction band comes within 0.02 eV of its bottom at Γ too.", "Electrons, whose edge lies at the zone-boundary point k = (0, 1, 0): 110 mₑ at 2° from c, 340 along b and 360 at 2° from the normal to the bc plane, with a harmonic mean of 200. Their band comes within 0.02 eV of that edge at Γ, where the gap counts as direct. Their density-of-states mass, with all bands and valleys, is 36.3 mₑ. At the edge's own wavevector, the next band lies 0.04 eV higher. Among the states within 0.1 eV of the edge, that vertical distance falls to about 0.01 eV."], "on_the_method": {"known_error": "We have no test on bands as narrow as its electrons' and holes', whose masses depend strongly on the functional, and whose real carriers often hop as small polarons."}}, "run_times": {"this_property": ["r²SCAN single point with band energies, 5 runs (23 atoms, 36 k-points): from 19 s (bands at 55 k-points) to 69 s (bands at 320 k-points) on 16 vCPUs (AMD EPYC), summing to 3.9 min.", "BoltzTraP2, band interpolation and Boltzmann transport (23 atoms, 39 bands, 533 irreducible k-points): 13 s on 4 vCPUs (AMD EPYC).", "Together these used 63 vCPU-minutes."]}}